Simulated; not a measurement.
{"formula": "La2Cu3SnGe4", "space_group": "P-4m2", "property": "electric field gradients and quadrupole couplings", "method": {"name": "r²SCAN", "program": "dft", "known_error": "In our tests on 74 crystals, 83 quadrupole couplings of various elements lay typically 10% from the measured ones, and within 25% four times in five, though small ones can be far off."}, "notes": ["The gradients are for atoms at rest. Vzz is the tensor's principal value of largest size. A coupling is the size of eQVzz/h, for the isotope's tabulated quadrupole moment Q (Stone, IAEA, INDC(NDS)-0833, 2021). A site's number counts its element's sites in the structure's order.", "Spin–orbit coupling is left out, which can move the gradients at and beside Sn. In our tests it moved some heavy elements' by next to nothing, and Bi's in Bi₂Se₃ by over half.", "The remaining notes are on the crystal's structure and ground state.", "r²SCAN puts grey tin, the reference for Sn, about 0.1 eV per atom too far below white tin, the metal (against the real difference in Mehl et al., arXiv:2010.07168). So a metal's formation energy can be about 0.1 eV too high for each Sn atom, as our fit to measured intermetallics also finds, with a wide scatter. That changes its energy above the hull only where elemental Sn is a competing phase."], "caution": "Some of these results are doubtful; see the notes after them.", "values": {"sites": {"La": {"Vzz_1e21_V_per_m2": 3.67, "asymmetry": 0.76, "isotope": "139La", "quadrupole_coupling_size_MHz": 18.3, "highest_NQR_line_MHz": 3.68}, "Cu1": {"Vzz_1e21_V_per_m2": -2.44, "asymmetry": 0.0, "Vzz_axis": "along c", "isotope": "63Cu", "quadrupole_coupling_size_MHz": 13.0, "highest_NQR_line_MHz": 6.48}, "Cu2": {"Vzz_1e21_V_per_m2": -0.9, "asymmetry": 0.84, "Vzz_axis": "at right angles to c", "isotope": "63Cu", "quadrupole_coupling_size_MHz": 4.78, "highest_NQR_line_MHz": 2.66}, "Sn": {"Vzz_1e21_V_per_m2": -11.8, "asymmetry": 0.0}, "Ge1": {"Vzz_1e21_V_per_m2": -12.8, "asymmetry": 0.0, "isotope": "73Ge", "quadrupole_coupling_size_MHz": 60.7, "highest_NQR_line_MHz": 10.1}, "Ge2": {"Vzz_1e21_V_per_m2": -13.4, "asymmetry": 0.0, "isotope": "73Ge", "quadrupole_coupling_size_MHz": 63.6, "highest_NQR_line_MHz": 10.6}, "Ge3": {"Vzz_1e21_V_per_m2": 7.34, "asymmetry": 0.78, "isotope": "73Ge", "quadrupole_coupling_size_MHz": 34.8, "highest_NQR_line_MHz": 5.5}}}, "structure": {"cell": {"a": 4.383, "c": 10.259}, "sites": [["La", "2g", 0, 0.5, 0.267], ["Cu", "1a", 0, 0, 0], ["Cu", "2g", 0, 0.5, 0.6155], ["Sn", "1b", 0.5, 0.5, 0], ["Ge", "1c", 0.5, 0.5, 0.5], ["Ge", "1d", 0, 0, 0.5], ["Ge", "2g", 0, 0.5, 0.8483]], "relaxed_in": "r²SCAN", "starting_structure": "a calculated one from the Alexandria database"}, "ground_state": {"method": "r²SCAN", "program": "dft", "energy_above_hull_meV_per_atom": 116, "magnetic_order": "none"}, "notes_on_the_results": {"notes": ["By Löwdin's projections, Cu1's d orbitals hold 9.75 electrons, and dxy + dx²−y² − (dxz + dyz)/2 − dz² is 0.00, with z along the axis of Vzz; Cu2's d orbitals hold 9.68 electrons, and dxy + dx²−y² − (dxz + dyz)/2 − dz² is −0.01, with z along the axis of Vzz. These counts move charge from anions to cations, so they compare only between sites with like neighbours, and to about 0.03 electron. A positive imbalance makes Vzz more positive, but uneven p orbitals, which aren't counted, often outweigh it.", "At La, Sn, Ge1, Ge2 and Ge3, a coarser mesh of k-points may change the gradient by up to a quarter, or by 0.04 × 10²¹ V/m² where it is small.", "Where the asymmetry is near 1, Vzz's sign and axis say little."]}, "run_times": {"this_property": ["r²SCAN single point with electric field gradients, 2 runs (10 atoms): 20 s (968 k-points) and 28 s (2,028 k-points) on 16 vCPUs (AMD EPYC).", "r²SCAN single point (10 atoms, 432 k-points): 39 s on 4 vCPUs (AMD EPYC).", "Together these used 15 vCPU-minutes."]}}